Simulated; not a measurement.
{"material": "amorphous Ga₀.₅Si₀.₅O₁.₀₇N₀.₄₆ on 4H-SiC", "family": "amorphous insulators on GaN and silicon carbide", "design": {"channel": "4H-SiC", "host": "Si", "guest": "Ga", "share": 0.5, "nitrogen": 0.3}, "what": "one cell of amorphous Ga₀.₅Si₀.₅O₁.₀₇N₀.₄₆", "formula": "Ga25N23O53Si25", "method": "Quenched from the melt with the learned potential PET-MAD, which also gave the vibrations, and relaxed with its cell in r²SCAN (our DFT code). The gap with vibrations is from one snapshot, so its difference from the gap at rest is noisy. A gap is at Γ. It passes over one filled level for every 20 anions, and up to as many empty ones that are spread over fewer than ten atoms. The optical permittivity is from r²SCAN in VASP.", "check_against_measurements": {"summary": "Barriers for holes were compared with 18 photoemission values from three groups, mostly of simple oxides on GaN. A change of insulator within one group's values was 0.63 eV off, against 1.03 eV for predicting no change, but among the metal oxides alone it was hardly better than predicting no change. Barriers for electrons failed the same check (1.6 eV off, no better than no change), and oxynitrides, the interface's own dipole and the other properties are unchecked.", "properties": {"barrier for holes": {"bar": "missed, with an error in a change of 0.63 eV, where 0.5 was allowed and predicting no change gives 1.03", "least_change_taken_as_resolved": "0.65 eV"}}, "failed": {"barrier for electrons": "an error in a change of 1.63 eV, against a bar of 0.50 and 1.60 for predicting no change"}}, "known_limit": "Against 12 measured cases on GaN and SiC, ten of this method's conduction edges were within about 0.8 eV, as often high as low. MgO's was about 3 eV too low, and that of an oxide of Al and Ti 1.5 eV too high. So a change in the barrier for electrons between insulators was no better than predicting none.", "caveats": ["By our own rule, a cell is partly crystallised if its cations' strongest Bragg peak is over half a perfect crystal's. Glassy ones have 0.15 to 0.4 of it, and some lie between.", "The hybrid's gaps of these glasses can miss those of real films by about 2 eV either way. Silica's is 9.9 eV against a measured 8.9 (Afanas'ev and Stesmans, 2000), and MgO's barriers on GaN are 2.3 eV for holes and 0.1 for electrons, against a measured 1.2 and 2.8 (Supardan and colleagues, 2019)."], "quench_ps": 13.8, "partly_crystallised": false, "density_g_cm3": 3.541, "optical_permittivity_zz": 3.086, "gap_ev": {"r2scan": 2.864, "hse06": 3.848, "dielectric_dependent_pbe0": 5.258, "dielectric_dependent_pbe0_with_vibrations": 5.336}, "cations": {"Ga": {"anions_around": 3.96, "median_bond_angstrom": 1.894}, "Si": {"anions_around": 3.96, "median_bond_angstrom": 1.644}}, "largest_force_left_ev_angstrom": 0.039, "structure_from_learned_potential": {"lattice_angstrom": [[11.945, 0.0, 0.0], [0.0, 11.945, 0.0], [0.0, 0.0, 11.945]], "sites_fractional": [["O", 0.6639, 0.1391, 0.3881], ["N", 0.1952, 0.6474, 0.0338], ["Si", 0.259, 0.3497, 0.1242], ["O", 0.7501, 0.5019, 0.6212], ["Si", 0.6761, 0.802, 0.9478], ["Si", 0.9726, 0.0329, 0.2304], ["O", 0.6822, 0.2804, 0.2206], ["Ga", 0.652, 0.5274, 0.9243], ["Ga", 0.5914, 0.145, 0.0937], ["O", 0.0393, 0.483, 0.589], ["O", 0.2404, 0.3744, 0.431], ["O", 0.024, 0.8872, 0.5964], ["Si", 0.5653, 0.4529, 0.3957], ["Ga", 0.9646, 0.209, 0.3485], ["O", 0.9852, 0.3913, 0.8007], ["Ga", 0.9767, 0.858, 0.9123], ["O", 0.0456, 0.2021, 0.9695], ["Si", 0.3859, 0.9781, 0.1525], ["N", 0.2622, 0.1626, 0.5914], ["Ga", 0.4118, 0.4868, 0.7861], ["N", 0.4391, 0.7464, 0.4334], ["O", 0.0044, 0.7723, 0.795], ["O", 0.3015, 0.2936, 0.2382], ["Ga", 0.8057, 0.0202, 0.0078], ["O", 0.7335, 0.6633, 0.459], ["O", 0.8407, 0.0631, 0.5692], ["Ga", 0.743, 0.7906, 0.3774], ["N", 0.0188, 0.246, 0.4905], ["N", 0.0136, 0.171, 0.2015], ["O", 0.9, 0.3365, 0.0614], ["O", 0.8768, 0.0752, 0.3227], ["Ga", 0.2501, 0.6284, 0.7126], ["Si", 0.6726, 0.5669, 0.1863], ["O", 0.4321, 0.0142, 0.4609], ["O", 0.7743, 0.8194, 0.2253], ["N", 0.7128, 0.054, 0.1212], ["Ga", 0.9351, 0.1752, 0.6181], ["Si", 0.2997, 0.7056, 0.9489], ["O", 0.3609, 0.99, 0.0198], ["O", 0.1216, 0.3496, 0.1116], ["N", 0.2723, 0.6659, 0.2652], ["O", 0.147, 0.3285, 0.6756], ["Ga", 0.8652, 0.9109, 0.5985], ["O", 0.6297, 0.3417, 0.4352], ["Si", 0.3324, 0.1135, 0.4818], ["O", 0.2658, 0.8238, 0.8986], ["N", 0.0787, 0.9827, 0.9144], ["O", 0.6757, 0.4791, 0.0802], ["Si", 0.5001, 0.7568, 0.1194], ["O", 0.2602, 0.0033, 0.2017], ["Si", 0.5771, 0.2994, 0.8693], ["O", 0.1391, 0.5437, 0.7732], ["Ga", 0.1909, 0.1815, 0.7237], ["O", 0.1807, 0.7474, 0.6528], ["Ga", 0.0124, 0.8506, 0.4272], ["Si", 0.3541, 0.778, 0.3227], ["O", 0.5755, 0.6603, 0.1849], ["O", 0.3171, 0.2802, 0.0253], ["O", 0.8556, 0.3099, 0.6282], ["O", 0.3048, 0.4771, 0.1342], ["O", 0.6928, 0.6677, 0.9525], ["N", 0.0477, 0.6135, 0.2076], ["N", 0.8574, 0.873, 0.445], ["Si", 0.0579, 0.639, 0.0628], ["Ga", 0.5205, 0.8812, 0.472], ["N", 0.4229, 0.8431, 0.212], ["N", 0.592, 0.8439, 0.0583], ["Ga", 0.7545, 0.3841, 0.7219], ["Si", 0.0048, 0.5961, 0.5101], ["O", 0.5758, 0.8917, 0.6136], ["N", 0.927, 0.5153, 0.422], ["O", 0.3124, 0.3718, 0.8229], ["Si", 0.0796, 0.4398, 0.7183], ["Si", 0.7055, 0.2654, 0.3521], ["O", 0.8025, 0.6062, 0.1953], ["Ga", 0.9153, 0.3801, 0.5015], ["Ga", 0.5071, 0.1111, 0.3466], ["Ga", 0.6464, 0.9292, 0.1913], ["N", 0.5411, 0.4424, 0.8612], ["O", 0.3387, 0.6267, 0.8456], ["O", 0.6241, 0.6842, 0.6559], ["N", 0.0615, 0.9483, 0.3083], ["Si", 0.3383, 0.2599, 0.8924], ["O", 0.9647, 0.6811, 0.607], ["O", 0.9317, 0.9686, 0.1199], ["Ga", 0.4305, 0.6331, 0.5371], ["Si", 0.02, 0.2599, 0.0896], ["O", 0.8753, 0.0861, 0.8902], ["Ga", 0.2314, 0.9664, 0.9428], ["Si", 0.2965, 0.6109, 0.1294], ["O", 0.6565, 0.2765, 0.7607], ["N", 0.6386, 0.9147, 0.3651], ["O", 0.0327, 0.14, 0.7459], ["Si", 0.3474, 0.3296, 0.3612], ["O", 0.0015, 0.7652, 0.0473], ["N", 0.492, 0.0675, 0.1948], ["N", 0.0782, 0.694, 0.4251], ["O", 0.8356, 0.2975, 0.3767], ["N", 0.4099, 0.2148, 0.4148], ["O", 0.6455, 0.4998, 0.2996], ["O", 0.2251, 0.0755, 0.4028], ["N", 0.8119, 0.8625, 0.965], ["Ga", 0.7669, 0.0136, 0.4162], ["Ga", 0.1714, 0.279, 0.5247], ["Ga", 0.9211, 0.4401, 0.9274], ["N", 0.3661, 0.5504, 0.6429], ["Si", 0.05, 0.7709, 0.6707], ["N", 0.3985, 0.6803, 0.0543], ["O", 0.7799, 0.45, 0.8675], ["O", 0.5642, 0.5393, 0.5041], ["O", 0.4386, 0.4341, 0.3554], ["N", 0.6359, 0.2566, 0.9935], ["O", 0.4649, 0.2202, 0.8654], ["O", 0.2547, 0.8601, 0.3691], ["Ga", 0.7358, 0.3306, 0.0838], ["Ga", 0.9169, 0.5628, 0.279], ["O", 0.979, 0.5542, 0.9999], ["O", 0.6132, 0.8313, 0.8292], ["Ga", 0.8687, 0.8184, 0.1105], ["Si", 0.009, 0.1026, 0.8822], ["Si", 0.6801, 0.5999, 0.564], ["Si", 0.1374, 0.6605, 0.3038], ["Si", 0.6476, 0.8162, 0.6982], ["Si", 0.2003, 0.9745, 0.3186], ["O", 0.2554, 0.1533, 0.8573], ["O", 0.7802, 0.8422, 0.6979]]}, "structure_after_r2scan": {"lattice_angstrom": [[11.874, -0.058, 0.014], [-0.058, 12.068, 0.245], [0.014, 0.245, 11.837]], "sites_fractional": [["O", 0.6621, 0.1373, 0.3931], ["N", 0.1942, 0.6537, 0.0313], ["Si", 0.259, 0.3535, 0.1221], ["O", 0.7556, 0.5036, 0.6242], ["Si", 0.6771, 0.8021, 0.9472], ["Si", 0.9719, 0.0338, 0.229], ["O", 0.6765, 0.2788, 0.2226], ["Ga", 0.6531, 0.5308, 0.9241], ["Ga", 0.594, 0.1482, 0.095], ["O", 0.045, 0.4831, 0.5877], ["O", 0.2462, 0.3765, 0.4343], ["O", 0.0235, 0.8815, 0.5939], ["Si", 0.5698, 0.4506, 0.3988], ["Ga", 0.9652, 0.2062, 0.3473], ["O", 0.9797, 0.3904, 0.7993], ["Ga", 0.9761, 0.8602, 0.9092], ["O", 0.0447, 0.2025, 0.9674], ["Si", 0.3863, 0.9789, 0.1519], ["N", 0.2621, 0.1613, 0.5923], ["Ga", 0.4106, 0.4872, 0.7888], ["N", 0.4394, 0.7447, 0.4329], ["O", 0.0085, 0.7713, 0.7981], ["O", 0.2971, 0.299, 0.2407], ["Ga", 0.8041, 0.0207, 0.0054], ["O", 0.7335, 0.663, 0.4578], ["O", 0.8425, 0.0618, 0.5724], ["Ga", 0.7402, 0.7935, 0.3792], ["N", 0.0186, 0.247, 0.4886], ["N", 0.0161, 0.1708, 0.2004], ["O", 0.902, 0.3382, 0.0614], ["O", 0.8766, 0.0751, 0.3224], ["Ga", 0.2487, 0.6247, 0.7124], ["Si", 0.6727, 0.5701, 0.1853], ["O", 0.4301, 0.0114, 0.464], ["O", 0.7743, 0.8203, 0.2268], ["N", 0.7138, 0.0559, 0.1197], ["Ga", 0.9346, 0.1743, 0.6187], ["Si", 0.3002, 0.7122, 0.9438], ["O", 0.3612, 0.9921, 0.0183], ["O", 0.1219, 0.352, 0.1041], ["N", 0.2722, 0.6636, 0.2652], ["O", 0.1476, 0.3267, 0.6767], ["Ga", 0.8657, 0.9111, 0.6007], ["O", 0.6322, 0.3386, 0.4403], ["Si", 0.3301, 0.1091, 0.4831], ["O", 0.2693, 0.8316, 0.8917], ["N", 0.0779, 0.9843, 0.9135], ["O", 0.6741, 0.4814, 0.0834], ["Si", 0.4998, 0.7588, 0.118], ["O", 0.2624, 0.0061, 0.204], ["Si", 0.5783, 0.3053, 0.8714], ["O", 0.1404, 0.5355, 0.7774], ["Ga", 0.1938, 0.181, 0.7261], ["O", 0.1789, 0.7418, 0.6489], ["Ga", 0.0081, 0.8488, 0.4276], ["Si", 0.3529, 0.7752, 0.3214], ["O", 0.5729, 0.6595, 0.186], ["O", 0.3189, 0.2804, 0.0294], ["O", 0.8555, 0.307, 0.6274], ["O", 0.3049, 0.4802, 0.1278], ["O", 0.6935, 0.6688, 0.9571], ["N", 0.0482, 0.6111, 0.207], ["N", 0.8529, 0.8751, 0.4482], ["Si", 0.0563, 0.642, 0.061], ["Ga", 0.5172, 0.8794, 0.4698], ["N", 0.4224, 0.8428, 0.2096], ["N", 0.5942, 0.846, 0.0565], ["Ga", 0.7643, 0.3847, 0.726], ["Si", 0.0003, 0.5946, 0.5123], ["O", 0.5811, 0.886, 0.6084], ["N", 0.9219, 0.5159, 0.4249], ["O", 0.3114, 0.3698, 0.8235], ["Si", 0.081, 0.4362, 0.718], ["Si", 0.7039, 0.2637, 0.3552], ["O", 0.8032, 0.6121, 0.189], ["Ga", 0.9145, 0.3764, 0.4966], ["Ga", 0.5056, 0.1091, 0.3462], ["Ga", 0.6439, 0.931, 0.1905], ["N", 0.5402, 0.446, 0.8652], ["O", 0.3387, 0.6319, 0.8439], ["O", 0.6223, 0.6789, 0.6558], ["N", 0.0599, 0.947, 0.307], ["Si", 0.3395, 0.2591, 0.8965], ["O", 0.9624, 0.675, 0.6116], ["O", 0.93, 0.9713, 0.1193], ["Ga", 0.4335, 0.63, 0.5383], ["Si", 0.0211, 0.2606, 0.0861], ["O", 0.8737, 0.0905, 0.8864], ["Ga", 0.2331, 0.9703, 0.9375], ["Si", 0.2955, 0.6129, 0.1271], ["O", 0.656, 0.2849, 0.7616], ["N", 0.6355, 0.9156, 0.362], ["O", 0.0346, 0.1416, 0.7453], ["Si", 0.3495, 0.3295, 0.3621], ["O", 0.0003, 0.7674, 0.0485], ["N", 0.4934, 0.0654, 0.1947], ["N", 0.0705, 0.6937, 0.422], ["O", 0.836, 0.2956, 0.3728], ["N", 0.4079, 0.2106, 0.4122], ["O", 0.653, 0.5003, 0.3028], ["O", 0.2222, 0.0651, 0.4092], ["N", 0.812, 0.8654, 0.963], ["Ga", 0.7636, 0.012, 0.4144], ["Ga", 0.1714, 0.2792, 0.5256], ["Ga", 0.9239, 0.445, 0.9272], ["N", 0.3637, 0.5473, 0.644], ["Si", 0.0485, 0.7654, 0.6707], ["N", 0.3982, 0.6857, 0.0516], ["O", 0.7808, 0.4543, 0.8701], ["O", 0.5663, 0.5344, 0.5065], ["O", 0.4444, 0.4311, 0.3535], ["N", 0.6392, 0.2622, 0.9955], ["O", 0.467, 0.2234, 0.8705], ["O", 0.2525, 0.8538, 0.3667], ["Ga", 0.7357, 0.3359, 0.0863], ["Ga", 0.9133, 0.5668, 0.2799], ["O", 0.9774, 0.5604, 0.9959], ["O", 0.6107, 0.8251, 0.827], ["Ga", 0.8687, 0.8208, 0.1111], ["Si", 0.0084, 0.1041, 0.8825], ["Si", 0.6813, 0.5976, 0.5656], ["Si", 0.1354, 0.6597, 0.3032], ["Si", 0.6488, 0.8088, 0.6971], ["Si", 0.1993, 0.9711, 0.3202], ["O", 0.258, 0.1517, 0.8626], ["O", 0.7827, 0.8322, 0.6996]]}, "run_times": ["r²SCAN and HSE06 on the channel's crystal in our DFT code (8 atoms): 8 s on 16 vCPUs (Intel Xeon).", "melt, quench and vibrations of the glass with PET-MAD, 6 runs (126 atoms): 2,041 to 3,072 s each on 4 vCPUs (AMD EPYC).", "r²SCAN relaxation of the glass in our DFT code, 6 runs (126 atoms): 145 to 223 s each on 16 vCPUs (AMD EPYC).", "levels of the glass in our DFT code, once with HSE06 and twice with dielectric-dependent PBE0, 6 runs (126 atoms): 369 to 1,123 s each on 16 vCPUs (AMD EPYC, Intel Xeon).", "melt and quench of the insulator on the channel with PET-MAD, 10 runs (299 atoms): 1,164 to 3,188 s each on 16 vCPUs (AMD EPYC).", "r²SCAN relaxation of the stack in our DFT code, 10 runs (395 atoms): 195 to 670 s each on 16 vCPUs (AMD EPYC, Intel Xeon)."]}